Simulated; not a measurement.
{"formula": "Lu2Ge2O7", "space_group": "P-1", "property": "point defect", "of": {"defect": "O vacancy", "site": ["O", "2i", 0.0385, 0.9008, 0.6403]}, "method": {"name": "r²SCAN supercell at one k-point, searched from several starting structures in PBEsol, corrected for its size, and set against HSE06's band edges", "program": "VASP 6.6.1, with our DFT code for the band edges and the permittivity, and pydefect 0.10.1 for the correction", "known_error": "Seven anion vacancies' levels were 0.6 eV from measured ones on average; formation energies were 0.5 eV off for Schottky and Frenkel pairs, nearly all in halides, and a like calculation of neutral oxygen vacancies was 0.8 eV off."}, "notes": ["The remaining notes are on the crystal's structure and ground state.", "The gap in r²SCAN is typically 20 to 30% too narrow, by our tests."], "caution": "Some of these results are doubtful; see the notes after them.", "values": {"host_band_gap_eV": 5.3, "stable_charges": [2, 0], "further_charges_may_be_stable": true, "transition_levels": [{"charges": "+2/0", "above_valence_band_eV": 3.22, "below_conduction_band_eV": 2.09}], "formation_energy_with_fermi_level_at_valence_band_top_eV": {"+2": -4.68, "+1": -1.22, "0": 1.76}, "formation_energy_with_fermi_level_in_mid_gap_eV": 0.62, "growth_for_these_energies": {"favours_the_defect": "most", "chemical_potentials_from_elements_at_0_K_eV": {"O": -2.73}, "in_equilibrium_with": ["the phases into which the crystal would decompose, in its place", "elemental Ge", "solid GeO₂ from the Materials Project"]}, "opposite_growth": {"chemical_potentials_from_elements_at_0_K_eV": {"O": -1.1}, "in_equilibrium_with": ["the phases into which the crystal would decompose, in its place", "O₂ gas at 1000 K and 1 bar"], "adds_to_formation_energy_eV": 1.63}, "capture_of_a_carrier": {"charge_before": 0, "captures": "hole", "zero_phonon_line_eV": 2.98, "relaxation_energy_eV": 1.58, "mean_phonon_energy_meV": 47, "huang_rhys_factor": 33.9, "classical_barrier_to_nonradiative_capture_eV": 0.31, "emission_peak_if_radiative_eV": 1.4, "emission_width_at_300_K_eV": 0.75}}, "structure": {"cell": {"a": 6.583, "b": 6.795, "c": 6.824, "alpha": 83.87, "beta": 63.16, "gamma": 82.19}, "sites": [["Lu", "2i", 0.2313, 0.4462, 0.2434], ["Lu", "2i", 0.2447, 0.8444, 0.8366], ["Ge", "2i", 0.2302, 0.9387, 0.3514], ["Ge", "2i", 0.298, 0.3336, 0.7299], ["O", "2i", 0.0385, 0.9008, 0.6403], ["O", "2i", 0.1369, 0.1613, 0.9271], ["O", "2i", 0.1435, 0.4632, 0.5959], ["O", "2i", 0.2555, 0.7657, 0.1692], ["O", "2i", 0.3516, 0.5114, 0.87], ["O", "2i", 0.3921, 0.1442, 0.2453], ["O", "2i", 0.4481, 0.7937, 0.4518]], "relaxed_in": "r²SCAN", "starting_structure": "a calculated one from the Open Quantum Materials Database"}, "ground_state": {"method": "r²SCAN", "program": "our DFT code", "energy_above_hull_meV_per_atom": 46, "magnetic_order": "none"}, "notes_on_the_results": {"notes": ["Charges from +2 to 0 were calculated, in a supercell of 88 atoms whose images lie 9.9 Å apart. There, at one mean-value k-point, away from Γ, VASP relaxed nine defect structures with PBEsol, and then, with r²SCAN, the best at each charge that the defect held. A relaxation stops, often at its first step in the second functional, once it is predicted to gain under 4 meV more in the first or 8 meV in the second, and that gain is counted. One that runs out of steps may have up to 50 meV left. The size correction (after Kumagai and Oba) uses a static permittivity of 11.0 to 14.9 by axis. Of three sites it is on the one that is lowest at a charge of +2, by 0.71 and 1.43 eV in PBEsol. Its other charges were started only there, and on another site its levels may differ. Of the seven sites that O has, only three were calculated.", "Aligned by the mean electrostatic potential, HSE06's valence-band top lies 0.82 eV below r²SCAN's, and its conduction-band bottom 0.33 eV above r²SCAN's, whose gap is 4.15 eV with the supercell's settings. Unless it is said below, a deep level stays put while those edges move, so its depth changes by that edge's shift.", "The level (+2/0) takes more than one electron at once (negative U), and there the charge +1 lies 0.24 eV higher.", "At a charge of +2, its 2 nearest Ge (at first 1.81 to 1.93 Å away) move about 0.25 Å outwards. At a charge of 0, its 2 nearest Ge (at first 1.81 to 1.93 Å away) move by up to 0.2 Å inwards.", "These energies put the crystal 5 meV per atom above its competing phases of other formulas, which is within the functional's error, so it is taken as level with them, which narrows the chemical potentials' range or fixes them.", "At a charge of 0 the defect can capture a hole from the valence-band top, which frees 2.98 eV. The atoms then move, by 5.6 amu^½ Å in mass-weighted distance, and give 1.58 eV to phonons, so the emission peaks at 1.40 eV. Of that relaxation, 0.33 eV is the correction for the cell's size, mostly for the ions' polarisation beyond it. The motion and its forces are only those within the cell. By the forces that set off that motion, the phonons' mean energy is 47 meV, and so the Huang–Rhys factor is 34. That makes the band 0.64 eV wide at half its height in the cold, and 0.75 eV at 300 K. The two states' parabolas cross 0.31 eV up, which is the classical barrier to capture without light. Any error in HSE06's gap passes into these energies. This capture is at the level (+1/0), 2.98 eV above the valence-band top and 2.33 eV below the conduction-band bottom. That isn't among the levels above, since the state at a charge of +1 misses being stable by 0.24 eV where it comes nearest. In that state, with one unpaired electron and 56% of the atoms' spin on one Ge and one O, its 2 nearest Ge (at first 1.81 to 1.93 Å away) move by up to 0.3 Å outwards and 0.1 Å inwards. Stiff modes rule the phonons' mean energy, so the Huang–Rhys factor is a lower bound. The hole is taken from its band's edge, though by this method it first traps itself in this crystal, by 0.93 eV, which would lower the zero-phonon line by as much. In our tests in GaN, this method's emission peaks were 0.15 to 0.9 eV too low.", "No run was made at a negative charge, since the search stops where PBEsol shows no level of the defect's own for more electrons, so such a state isn't ruled out.", "O₂ is taken as no richer than at 1000 K and 1 bar, and all else is at 0 K. With the Fermi level less than 2.34 eV above the valence-band top its energy is below zero, so it would form until it had pushed the Fermi level back.", "HSE06 often makes so wide a gap too narrow, by a few tenths of an eV or, in the widest, by over 2 eV, so levels may lie further from one edge or both than is given, and one just inside the true gap may be missed. The edges' error also passes into the formation energies of charged states, and of those with a shallow or localised carrier.", "The remaining notes are on the crystal's structure and ground state.", "The crystal's relaxation began in space group P1 with 22 atoms in the primitive cell, and ended within 0.03 Å of the higher symmetry of space group P-1.", "The crystal lies 46 meV per atom above another structure of this formula, one built by analogy with a form of Ho₂Ge₂O₇, in space group Fd-3m.", "Another structure of this formula, a measured one (COD 1563634) in space group P4_12_12, lies 28 meV per atom below the crystal."]}, "run_times": {"this_property": ["Our DFT code, r²SCAN single point (22 atoms, 36 k-points): 20 s on 4 vCPUs (AMD EPYC).", "Our DFT code, r²SCAN single point (22 atoms, 180 k-points): 25 s on 16 vCPUs (AMD EPYC).", "Our DFT code, HSE06 single point with band energies (22 atoms, 3×3×3 k-mesh, bands at 1 k-point): 1.9 min on 16 vCPUs (AMD EPYC).", "Our DFT code, r²SCAN single point with band energies (22 atoms, 80 k-points, bands at 4 k-points): 16 s on 16 vCPUs (AMD EPYC).", "Our DFT code, r²SCAN DFPT Γ-point phonons, permittivity and Born charges with their ground state (22 atoms, 36 k-points, further k-points of its own for the field's response): 54 s on 16 vCPUs (AMD EPYC).", "pydefect, finite-size charge corrections, 10 runs: 2 to 3 s each on 4 vCPUs, summing to 22 s.", "Its runs, timed or not, include those on the perfect crystal, and any on an element, but not those behind its hull of competing phases."]}}